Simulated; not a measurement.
{"material": "BaIrGe3", "space_group": "I4mm (107)", "method": "Plane-wave PAW DFT in our DFT code, on a perfect, fully ordered crystal, which may really be disordered, or stable only at another pressure or temperature. The main method, r²SCAN, relaxed it at 0 K within its space group, and searched its primitive cell for a lower electronic or magnetic state. Its Fermi surface is in r²SCAN, PBEsol, LAK (the meta-GGA of Lebeda, Aschebrock and Kümmel), HSE06 and r²SCAN with spin–orbit coupling, all from that structure and any moments, with no further search. Spin–orbit coupling is left out unless it's named. The interpolated bands were cut into sheets at a row of energies, for a thermal mean at 295 K, and Chambers's formula was summed over the electrons' semiclassical orbits on them, without magnetic breakdown. Except in any section on phonons, the scattering isn't calculated. Every state is assumed to have either the same mean free path λ or the same relaxation time, whose size then cancels from the weak-field Hall coefficient.", "definitions": "The Hall tensor R is that of E = (R B) × J, and is negative for electrons. Its mean is a third of its trace. The Hall density is 1/|eR|, from that mean, and counts the carriers only for a single round pocket. ρλ is the resistivity times an equal path, and its mean is that of the mean conductivity. The Hall mobility is the size of the mean R over the mean resistivity, so in an anisotropic metal it mixes directions. It's left out where the anisotropy is extreme, or puts it above the mobility for every choice of axes. The ballistic conductance is per area of the named plane. x lies along a, y in the plane of a and b, and z at right angles to both.", "tests": "Our tests, as shares of a Hall tensor's largest component (or of 0.5e-10 m³/C, if that is more), for assumed scattering: in the main method, finer meshes and sheets moved about 4,000 metals' tensors at 0 K by a median 0.3%, about one in 100 by over 10%, and the worst by 56%. Our own sum over the triangles stands in for the orbits where the usual sheets failed, where ρλ differs over tenfold between directions, or where the tensors at 0 and 295 K lie very far apart. In PBEsol, VASP with BoltzTraP2 repeated 131 cells of up to 8 atoms within a median 2.5% for equal paths and 5% for equal times, though a tenth were over about 20% off, and the worst 73%. The finer settings moved the mean transverse magnetoresistance at 100 T nm by a median 0.3% of itself and up to 20%, where it's over 0.001%. HSE06's k-mesh is twice as coarse as the others', and neither it nor the phonons' meshes were tested.", "lab_check": "Our Hall coefficients missed their lab check, which was fixed beforehand for equal paths. In 15 nonmagnetic compounds at room temperature, two of them silicides and none an aluminide, the main method's differed from the measured ones by a median 59%, with one sign wrong, and 5 of 14 elements' signs were wrong too. For equal times the compounds' differed by 57%, with no sign wrong. With the phonons' own scattering they differed by 39%, with no sign wrong, in the 14 that gave a value. Most of the measurements are of films or were read off figures, and three doubtful ones were left out. Other studies of three of our worst misses, which we looked for only afterwards, differ from those used by up to tenfold and lie nearer to ours, so these figures may overstate our errors up to twofold.", "series": ["Crystals in I4mm with 1+2 Ge, 1 Ir and 1 X in the primitive cell: Hall coefficients", "Crystals in I4mm with 1 Ba, 1+2 Ge and 1 X in the primitive cell: Hall coefficients"], "doubts": ["Some of these results are doubtful; see the notes after them."], "with_the_phonons'_scattering": "Its phonons weren't calculated, so its stability is unchecked too.", "Hall_coefficient_at_295_K_for_assumed_scattering_1e-10_m3_C": {"r²SCAN": {"equal_mean_free_paths": {"field along a": -1.39, "field along c": 2.76, "mean": -0.004}, "equal_relaxation_times": {"field along a": 2.19, "field along c": 6.08, "mean": 3.49}}, "PBEsol": {"equal_mean_free_paths": {"field along a": -1.23, "field along c": 2.44, "mean": -0.004}, "equal_relaxation_times": {"field along a": 1.88, "field along c": 5.89, "mean": 3.21}}, "LAK": {"equal_mean_free_paths": {"field along a": -1.27, "field along c": 2.26, "mean": -0.096}, "equal_relaxation_times": {"field along a": 2.16, "field along c": 5.85, "mean": 3.39}}, "HSE06": {"equal_mean_free_paths": {"field along a": -0.459, "field along c": 1.9, "mean": 0.328}, "equal_relaxation_times": {"field along a": 2.18, "field along c": 5.15, "mean": 3.17}}, "r²SCAN with spin–orbit coupling": {"equal_mean_free_paths": {"field along a": -0.77, "field along c": 2.45, "mean": 0.303}, "equal_relaxation_times": {"field along a": 2.58, "field along c": 5.51, "mean": 3.56}}}, "its_mean_for_equal_paths": {"sign": "The methods disagree on its sign.", "range_across_methods_1e-10_m3_C": 0.424, "as_percent_of_their_mean_size": 290.0, "equal_times_give_the_opposite_sign_in": ["LAK"]}, "from_that_mean": {"HSE06": {"sign": "as of holes", "Hall_density_1e22_per_cm3": 19.0, "Hall_density_per_atom": 4.05, "Hall_mobility_for_each_nm_of_path_cm2_V_s": 0.154}, "r²SCAN with spin–orbit coupling": {"sign": "as of holes", "Hall_density_1e22_per_cm3": 20.6, "Hall_density_per_atom": 4.39, "Hall_mobility_for_each_nm_of_path_cm2_V_s": 0.144}}, "by_band_in_r²SCAN_for_equal_paths": {"about": "The bands near the Fermi level, upwards in energy, but for those with next to no part. Two that a screw axis sticks together on a face of the zone count as one.", "bands": [{"percent_of_the_conductivity": 16.9, "part_of_the_mean_Hall_coefficient_1e-10_m3_C": 1.73}, {"percent_of_the_conductivity": 71.7, "part_of_the_mean_Hall_coefficient_1e-10_m3_C": 1.06}, {"percent_of_the_conductivity": 11.4, "part_of_the_mean_Hall_coefficient_1e-10_m3_C": -2.79}]}, "magnetoresistance": {"about": "The rise of the resistivity in a field, in % and to no finer than 0.001, for equal paths. It depends only on the field times the path. A mean is over fields and currents along x, y and z. These values have no lab check.", "transverse_mean": {"r²SCAN": {"100 T nm": 0.61, "1000 T nm": 27.0}, "PBEsol": {"100 T nm": 0.63, "1000 T nm": 28.0}, "LAK": {"100 T nm": 0.58, "1000 T nm": 27.0}, "HSE06": {"100 T nm": 0.53, "1000 T nm": 26.0}, "r²SCAN with spin–orbit coupling": {"100 T nm": 0.67, "1000 T nm": 27.0}}, "longitudinal_mean": {"r²SCAN": {"100 T nm": 0.27, "1000 T nm": 9.4}, "PBEsol": {"100 T nm": 0.26, "1000 T nm": 9.4}, "LAK": {"100 T nm": 0.23, "1000 T nm": 8.7}, "HSE06": {"100 T nm": 0.16, "1000 T nm": 7.1}, "r²SCAN with spin–orbit coupling": {"100 T nm": 0.29, "1000 T nm": 9.6}}, "in_r²SCAN_at_100_T_nm": {"field along x": {"current along x": 0.35, "current along y": 0.9, "current along z": 0.6}, "field along y": {"current along x": 0.9, "current along y": 0.35, "current along z": 0.6}, "field along z": {"current along x": 0.33, "current along y": 0.33, "current along z": 0.1}}}, "Fermi_surface": {"r²SCAN": {"rho_lambda_1e-16_ohm_m2": {"along a": 24.8, "along c": 15.6, "mean": 20.7}, "mean_speed_1e5_m_s": 6.48, "ballistic_conductance_1e15_S_m2": {"(001)": 0.413, "(100)": 0.318, "(110)": 0.308, "(101)": 0.351, "(111)": 0.326}}, "PBEsol": {"rho_lambda_1e-16_ohm_m2": {"along a": 25.0, "along c": 15.8, "mean": 20.9}, "mean_speed_1e5_m_s": 6.2, "ballistic_conductance_1e15_S_m2": {"(001)": 0.411, "(100)": 0.315, "(110)": 0.307, "(101)": 0.347, "(111)": 0.324}}, "LAK": {"rho_lambda_1e-16_ohm_m2": {"along a": 24.7, "along c": 15.6, "mean": 20.6}, "mean_speed_1e5_m_s": 6.61, "ballistic_conductance_1e15_S_m2": {"(001)": 0.415, "(100)": 0.319, "(110)": 0.309, "(101)": 0.353, "(111)": 0.328}}, "HSE06": {"rho_lambda_1e-16_ohm_m2": {"along a": 25.2, "along c": 16.2, "mean": 21.3}, "mean_speed_1e5_m_s": 7.44, "ballistic_conductance_1e15_S_m2": {"(001)": 0.401, "(100)": 0.313, "(110)": 0.302, "(101)": 0.343, "(111)": 0.318}}, "r²SCAN with spin–orbit coupling": {"rho_lambda_1e-16_ohm_m2": {"along a": 25.6, "along c": 15.6, "mean": 21.0}, "mean_speed_1e5_m_s": 6.09, "ballistic_conductance_1e15_S_m2": {"(001)": 0.414, "(100)": 0.309, "(110)": 0.3, "(101)": 0.345, "(111)": 0.321}}}, "at_0_K": {"Hall_coefficient_1e-10_m3_C": {"r²SCAN": {"equal_mean_free_paths": {"field along a": -1.36, "field along c": 2.23, "mean": -0.164}, "equal_relaxation_times": {"field along a": 2.21, "field along c": 6.17, "mean": 3.53}}}, "largest_change_of_a_component_with_finer_meshes_and_sheets_in_r²SCAN": {"equal_mean_free_paths": {"1e-10_m3_C": 0.006, "percent_of_the_largest_component": 0.3}, "equal_relaxation_times": {"1e-10_m3_C": 0.003, "percent_of_the_largest_component": 0.0}}}, "copper_calculated_likewise": {"Hall_coefficient_at_295_K_1e-10_m3_C": {"with_the_phonons'_scattering": {"r²SCAN": -0.399, "PBEsol": -0.389, "RPBE": -0.477}, "equal_mean_free_paths": {"r²SCAN": -0.357, "PBEsol": -0.358, "LAK": -0.35, "HSE06": -0.375}, "equal_relaxation_times": {"r²SCAN": -0.452, "PBEsol": -0.453, "LAK": -0.444, "HSE06": -0.472}}, "transverse_magnetoresistance_at_100_T_nm_percent": {"r²SCAN": 0.027, "PBEsol": 0.027, "LAK": 0.027, "HSE06": 0.028}}, "structure_in_r²SCAN": {"conventional_cell": {"lengths_A": [4.5621, 4.5621, 10.2368], "angles_deg": [90.0, 90.0, 90.0]}, "primitive_vectors_A": [[-2.2811, 2.2811, 5.1184], [2.2811, -2.2811, 5.1184], [2.2811, 2.2811, -5.1184]], "fractional_sites": [["Ba", 0.9999, 0.9999, 0.0], ["Ir", 0.3484, 0.3484, 0.0], ["Ge", 0.5886, 0.5886, 0.0], ["Ge", 0.747, 0.247, 0.5], ["Ge", 0.247, 0.747, 0.5]]}, "notes_on_the_results": {"doubts": ["The mean Hall coefficient's sign depends on the scattering: r²SCAN's for equal paths is the opposite of that for equal times, and so may be wrong.", "In r²SCAN its bands' parts of the mean Hall coefficient for equal paths nearly cancel, so unequal scattering could change even its sign."]}, "run_times": ["relaxation of the crystal in our DFT code, with no result as it ran out of memory: 979 s on 32 vCPUs (Intel Xeon).", "r²SCAN relaxation of the crystal, with a search for lower electronic states, in our DFT code (5 atoms): 68 s on one H100.", "r²SCAN Fermi sheets at 295 K, with their orbits in a magnetic field, in our DFT code (5 atoms): 73 s on 16 vCPUs (Intel Xeon).", "r²SCAN Fermi sheets at 0 K, with their orbits in a magnetic field, in our DFT code, 2 runs (5 atoms): 58 to 145 s each on 16 vCPUs (Intel Xeon).", "PBEsol Fermi sheets at 295 K, with their orbits in a magnetic field, in our DFT code (5 atoms): 48 s on 16 vCPUs (Intel Xeon).", "LAK Fermi sheets at 295 K, with their orbits in a magnetic field, in our DFT code (5 atoms): 51 s on 16 vCPUs (Intel Xeon).", "HSE06 Fermi sheets at 295 K, with their orbits in a magnetic field, in our DFT code (5 atoms): 225 s on 16 vCPUs (Intel Xeon).", "r²SCAN with spin–orbit coupling Fermi sheets at 295 K, with their orbits in a magnetic field, in our DFT code (5 atoms): 460 s on 16 vCPUs (Intel Xeon)."]}